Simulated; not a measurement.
{"formula": "In16Sn12Bi", "space_group": "Cm", "property": "electric field gradients and quadrupole couplings", "method": {"name": "r²SCAN", "program": "dft", "known_error": "In our tests on 74 crystals, 83 quadrupole couplings of various elements lay typically 10% from the measured ones, and within 25% four times in five, though small ones can be far off."}, "notes": ["Spin–orbit coupling is left out, which can move the gradients at and beside In, Sn and Bi. In our tests it moved some heavy elements' by next to nothing, and Bi's in Bi₂Se₃ by over half.", "The remaining notes are on the crystal's structure and ground state.", "r²SCAN puts grey tin, the reference for Sn, about 0.1 eV per atom too far below white tin, the metal (against the real difference in Mehl et al., arXiv:2010.07168). So a metal's formation energy can be about 0.1 eV too high for each Sn atom, as our fit to measured intermetallics also finds, with a wide scatter. That changes its energy above the hull only where elemental Sn is a competing phase."], "caution": "Some of these results are doubtful; see the notes after them.", "structure": {"cell": {"a": 12.912, "b": 14.823, "c": 9.213, "beta": 109.11}, "sites": [["In", "2a", 0, 0, 0], ["In", "2a", -0.0201, 0, 0.3258], ["In", "2a", 0.3074, 0, 0.5531], ["In", "2a", 0.5412, 0, 0.479], ["In", "4b", 0.032, 0.3022, 0.1972], ["In", "4b", 0.1275, 0.2167, -0.0564], ["In", "4b", 0.2524, 0.3701, 0.176], ["In", "4b", 0.2276, 0.3382, 0.6372], ["In", "4b", 0.2998, 0.1258, 0.8194], ["In", "4b", 0.3919, 0.2417, 0.4191], ["Sn", "2a", 0.5953, 0, -0.047], ["Sn", "2a", 0.7717, 0, 0.4507], ["Sn", "4b", -0.0171, 0.1043, 0.6718], ["Sn", "4b", 0.1275, 0.1677, 0.4715], ["Sn", "4b", 0.0102, 0.3587, 0.7132], ["Sn", "4b", 0.2231, 0.1036, 0.2296], ["Sn", "4b", 0.3752, 0.3202, -0.0385], ["Bi", "2a", 0.4239, 0, 0.1163]], "relaxed_in": "r²SCAN", "starting_structure": "a calculated one from the Alexandria database"}, "values": {"sites": null}, "ground_state": {"method": "r²SCAN", "program": "dft", "energy_above_hull_meV_per_atom": 89, "magnetic_order": "none"}, "notes_on_the_results": {"notes": ["The gradients are for atoms at rest. Vzz is the tensor's principal value of largest size, in 10²¹ V/m², and η its asymmetry. C_Q is the size of eQVzz/h, for ²⁰⁹Bi, which has spin 9/2 and Q = −422 mb (arXiv:2503.19488). A site's number counts its element's sites in the structure's order. None is given as a value, since a gradient at Bi didn't settle.", "The gradient at Bi didn't settle, since its Vzz of about +5.54 changes by 2.26 on a coarser mesh of k-points.", "Vzz at other sites: In1 +5.45 (with η = 0.88, so of unsure sign), In2 −1.78 (with η = 0.81, so of unsure sign), In3 −3.92, In4 −5.79, In5 +4.76 (with η = 0.85, so of unsure sign), In6 +8.03 (with η = 0.93, so of unsure sign), In7 +7.76, In8 +4.02 (with η = 0.86, so of unsure sign), In9 −6.04, In10 −8.76, Sn1 +9.29, Sn2 −3.83, Sn3 +6.16, Sn4 −6.50, Sn5 +4.90 (with η = 0.90, so of unsure sign), Sn6 +6.06 (with η = 0.93, so of unsure sign), Sn7 −7.28.", "At another element's site that isn't called unsure, a coarser mesh of k-points may change the gradient by up to a quarter, or by 0.04 × 10²¹ V/m² where it is small.", "The remaining notes are on the crystal's structure and ground state.", "The crystal's relaxation moved far from the starting structure."]}, "run_times": {"this_property": ["r²SCAN single point with electric field gradients, 2 runs (29 atoms, 800 eV cutoff): 11 min (144 k-points) and 13 min (80 k-points) on 16 vCPUs (Intel Xeon)."]}}